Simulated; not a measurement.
{"formula": "V6Cr5Ir", "space_group": "Immm", "property": "plasma frequency and Fermi velocity", "method": {"name": "r²SCAN", "program": "The DFT code and BoltzTraP2 26.3.1", "known_error": "In our tests on 28 metals, its plasma frequencies missed the measured ones by 13% in the median and were mostly too high, most of all in the magnets Fe and FeSn, at 1.7 and 2.6 times the measured."}, "notes": ["BoltzTraP2 interpolated the bands from 578 irreducible k-points. The sums over the Fermi surface are at 300 K, without spin–orbit coupling. The plasma frequency is Drude's, unscreened. All electrons are taken to have one mean free path λ, which isn't calculated. Correlations that make electrons heavier are left out.", "These are the figures of the magnetic order that is given, and can change much with that order.", "The remaining notes are on the crystal's structure and ground state.", "r²SCAN puts the magnetic metals Cr, Fe and Co too low in energy beside many of their compounds, so one that has been made can seem unstable, most of all where that element is among its competing phases.", "r²SCAN can give a metal moments that are too large, or that the real one lacks, and can choose the wrong order."], "structure": {"cell": {"a": 4.184, "b": 5.913, "c": 12.477}, "sites": [["V", "4g", 0, 0.2429, 0], ["V", "8l", 0, 0.2532, 0.3309], ["Cr", "2b", 0, 0.5, 0.5], ["Cr", "4i", 0, 0, 0.1667], ["Cr", "4j", 0.5, 0, 0.3339], ["Ir", "2c", 0.5, 0.5, 0]], "relaxed_in": "r²SCAN", "starting_structure": "a calculated one from the Alexandria database"}, "values": {"plasma_frequency_eV": 4.67, "rms_fermi_velocity_1e5_m_per_s": 4.29, "resistivity_times_mean_free_path_1e-16_ohm_m2": 11.3, "lowest_plasma_frequency_eV": 4.19, "highest_plasma_frequency_eV": 5.08, "resistivity_times_mean_free_path_along_best_axis_1e-16_ohm_m2": 9.7, "resistivity_times_mean_free_path_along_worst_axis_1e-16_ohm_m2": 13.5, "spin_polarisation_of_current_percent": -8}, "ground_state": {"method": "r²SCAN", "program": "dft", "energy_above_hull_meV_per_atom": 34, "magnetic_order": "ferrimagnetic"}, "notes_on_the_results": {"notes": ["The plasma frequency is 5.08 eV along b, 4.69 along a and 4.19 along c, with a root mean square of 4.67.", "The resistivity times λ is 9.70 × 10⁻¹⁶ Ω m² along b, 11.5 along a and 13.5 along c, with a harmonic mean of 11.3.", "The mean plasma frequency is 3.16 eV for the majority spin and 3.43 eV for the minority spin, which add in squares. In these sums the two spins have 0.10 and 0.48 states per eV and atom, with root-mean-square velocities of 6.86 and 3.48 × 10⁵ m/s. With one relaxation time, the current's spin polarisation is 8%, in favour of the minority spin."]}, "run_times": {"this_property": ["r²SCAN single point with band energies, 6 runs (12 atoms, 560 k-points, spin-polarised): from 22 s (bands at 93 k-points) to 46 s (bands at 320 k-points) on 16 vCPUs (AMD EPYC), summing to 3.6 min.", "BoltzTraP2, band interpolation and Boltzmann transport, 3 runs (12 atoms): from 9 s (20 bands, 93 irreducible k-points) to 14 s (22 bands, 578 irreducible k-points) on 4 vCPUs (AMD EPYC), summing to 34 s.", "Together these used 60 vCPU-minutes."]}}